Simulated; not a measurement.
{"material": "amorphous C₅₄H₃₇Si₉ at 2.378 g/cm³", "nominal_atomic_percent": {"C": 54.0, "H": 37.0, "Si": 9.0}, "how_its_cells_were_made": "Learned potentials (NEPs) cooled 6 melts of about 135 atoms (starting temperature 4000 K) at 8.8 to 140 K/ps, at the stated density. Of several coolings of each, the amorphous one of lowest energy was annealed by the learned potential PET-MAD. The amorphous ones were 6 from NEP89. VASP, in r²SCAN+rVV10 without spin, then relaxed each glass's atoms at 0 K. Springs hindered gas molecules from forming while it was hot. The density is an input. So fast a quench leaves far more dangling bonds than a real film has, and the composition may really crystallise or unmix.", "cell": "Number 6 of 6. One cell's values scatter about the glass's.", "atoms_in_the_cell": {"C": 73, "H": 50, "Si": 12}, "structure": {"method": "A learned potential's quench, last relaxed in r²SCAN+rVV10 by our DFT code.", "cubic_cell_side_angstrom": 9.593, "positions_angstrom": {"C": [[4.74, 6.21, 1.72], [3.81, 5.77, 0.51], [2.19, 8.85, 9.41], [8.57, 4.3, 5.19], [2.84, 2.89, 2.88], [1.13, 7.98, 3.38], [9.15, 4.07, 6.62], [8.55, 6.98, 2.52], [0.38, 0.0, 5.99], [3.26, 4.42, 0.29], [1.04, 6.76, 8.6], [8.04, 3.31, 9.2], [6.49, 6.04, 6.23], [0.92, 3.36, 0.23], [8.16, 3.38, 7.59], [4.64, 9.53, 9.16], [2.05, 9.12, 3.63], [1.91, 4.28, 0.85], [4.3, 7.07, 6.95], [7.75, 7.06, 1.4], [7.21, 5.18, 3.46], [5.8, 8.45, 3.99], [2.99, 6.56, 3.41], [7.38, 9.54, 5.94], [5.13, 3.27, 8.52], [6.12, 9.25, 5.18], [2.84, 0.76, 7.57], [3.97, 7.34, 2.55], [1.68, 6.68, 3.75], [3.98, 6.36, 4.56], [5.65, 1.49, 6.65], [3.93, 8.57, 1.69], [6.18, 7.35, 8.59], [0.95, 3.46, 6.26], [3.85, 3.38, 9.28], [5.82, 3.25, 1.96], [8.39, 9.32, 1.01], [7.18, 1.36, 6.47], [9.1, 3.72, 0.56], [1.24, 7.72, 0.16], [2.08, 9.16, 7.91], [3.38, 6.46, 5.93], [5.75, 8.83, 8.43], [0.55, 7.42, 7.3], [1.86, 4.47, 5.37], [5.6, 6.45, 7.4], [7.14, 4.22, 4.61], [2.87, 1.26, 6.22], [7.96, 8.12, 0.49], [7.82, 1.76, 9.07], [5.96, 4.8, 5.44], [3.95, 1.14, 8.5], [8.8, 0.96, 0.3], [1.04, 5.39, 4.32], [3.66, 8.58, 0.2], [2.12, 4.13, 2.35], [8.85, 9.3, 2.36], [5.03, 1.94, 7.85], [5.11, 0.32, 5.82], [7.69, 7.59, 8.69], [4.41, 7.81, 3.97], [3.77, 0.45, 5.22], [8.07, 1.86, 7.56], [3.32, 8.99, 4.31], [9.17, 5.61, 4.68], [0.64, 8.94, 7.35], [8.31, 5.94, 3.49], [0.89, 4.54, 3.05], [3.47, 2.01, 0.05], [2.71, 5.21, 6.41], [4.77, 5.05, 4.45], [8.67, 9.38, 5.21], [9.45, 8.08, 2.79]], "H": [[6.58, 7.73, 3.73], [2.42, 1.9, 0.28], [2.96, 6.42, 0.62], [5.35, 5.52, 7.87], [1.11, 9.08, 5.36], [4.27, 6.05, 9.16], [2.61, 7.22, 5.8], [6.63, 9.43, 8.63], [5.65, 4.06, 6.18], [8.94, 4.68, 1.04], [0.36, 5.96, 8.89], [9.07, 1.48, 7.39], [7.49, 2.01, 5.63], [9.51, 9.3, 8.07], [1.86, 0.13, 0.4], [5.58, 8.94, 7.39], [9.34, 5.06, 7.05], [1.47, 5.28, 0.78], [5.24, 4.03, 7.76], [3.7, 7.2, 7.84], [4.49, 8.06, 6.57], [7.46, 5.77, 6.63], [9.05, 3.5, 4.63], [0.04, 0.69, 9.25], [2.09, 5.41, 7.27], [5.18, 0.45, 0.38], [3.91, 7.65, 9.36], [2.8, 4.99, 2.56], [0.33, 5.16, 2.37], [7.38, 8.84, 6.77], [3.33, 2.26, 6.32], [6.81, 1.47, 9.37], [2.0, 6.29, 8.44], [7.2, 3.78, 7.26], [1.54, 7.2, 1.07], [3.46, 4.5, 6.8], [8.24, 6.65, 8.6], [1.11, 3.05, 8.8], [8.05, 8.26, 7.93], [0.29, 8.15, 0.4], [9.14, 7.11, 7.05], [1.54, 3.36, 7.18], [9.07, 6.4, 5.41], [4.45, 1.05, 2.69], [2.61, 8.35, 7.4], [3.2, 9.26, 2.08], [6.66, 6.87, 5.54], [0.25, 3.69, 3.25], [1.15, 7.09, 6.46], [8.67, 8.38, 4.79]], "Si": [[1.54, 1.44, 3.26], [1.14, 1.67, 5.58], [3.41, 3.68, 4.5], [4.23, 2.29, 1.8], [4.93, 2.02, 4.85], [8.56, 0.94, 3.65], [5.53, 4.94, 2.77], [6.24, 6.33, 0.63], [6.41, 3.92, 0.27], [0.14, 2.12, 1.43], [5.65, 9.51, 2.3], [6.74, 2.49, 3.47]]}}, "density": {"method": "It's an input.", "g_per_cm3": 2.38}, "pressure": {"method": "The static pressure at that density, in r²SCAN+rVV10 by our DFT code.", "known_error": "It was within 1.5 GPa of VASP's in 19 films. It depends on the quench, and isn't a prediction of a deposited film's stress.", "gpa": 9.7}, "thermal_conductivity": {"method": "Calculated by the harmonic theory of Allen and Feldman, in r²SCAN+rVV10 without spin, by our plane-wave PAW DFT code. That relaxed the cell's atoms again at its volume, to 0.003 eV/Å, and found its force constants by perturbation theory, at 500 eV and the k-point (¼, ¼, ¼). They were interpolated to 4×4×4 wavevectors. The long-ranged forces of the Born charges are left out in this cell, where the filled and empty levels at that k-point, which may be a defect's, lie within 0.5 eV, and the levels there are smeared by 0.05 eV. A mode's diffusivity sums its couplings to the others by the heat flux, and we gave that sum's delta function a Gaussian's standard deviation of 2.5 meV, which is four spacings of the lower half of the modes. The modes have Bose–Einstein statistics, and the structure is frozen at every temperature. Anharmonicity, the long free paths of sound waves, any electrons' heat and a film's interfaces are left out.", "known_error": "It failed its check, and can read far too low. For 17 films of silicon nitride, silicon and carbon at room temperature, it gave a median 0.7 of the measured value, and 0.4 to 1.0 for eight in ten. It told them apart no better than one constant does. Hydrogenated silicon came out at a third of the measured value, and a bulk diamond-like carbon at under a tenth. Three carbon films read 0.8 to 1.5 at room temperature, and 0.4 to 0.9 at 100 K.", "cautions": ["Some of these results are doubtful; see the notes after them."], "at_300_k_w_per_m_k": 1.16, "along_x_y_and_z_at_300_k_w_per_m_k": [1.22, 1.04, 1.22], "by_temperature_w_per_m_k": {"100 K": 0.383, "150 K": 0.641, "200 K": 0.855, "250 K": 1.03, "300 K": 1.16, "400 K": 1.35, "500 K": 1.48, "600 K": 1.56}, "notes_on_the_results": {"cautions": ["In this cell, halving or doubling the Gaussian changes the value at 100 K by 21%."]}}, "run_times": ["r²SCAN+rVV10 relaxation, perturbation theory and Allen–Feldman sums in our DFT code (135 atoms): 473 s on 16 vCPUs (AMD EPYC)."]}